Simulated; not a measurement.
{"formula": "Ta4AlC3", "space_group": "P6_3/mmc", "property": "a first look at the phonon spectrum and its stability", "method": {"name": "harmonic phonons in a learned potential, starting from the crystal as relaxed in r²SCAN", "program": "the learned potential PET-OMat", "settings": {"potential": "PET-OMat"}, "run_in": "PET-OMat", "by_quantity": ["standard entropy: PET-OMat, harmonic, on a structure that the potential relaxed and DFT didn't, at 298 K", "heat capacity: PET-OMat, harmonic, at constant volume, on a structure that the potential relaxed and DFT didn't, at 298 K", "highest phonon at Γ without LO–TO splitting: PET-OMat, harmonic, on a structure that the potential relaxed and DFT didn't"], "in_general": "The potential, and not DFT, relaxes the crystal. Force constants come from moving each atom in a supercell. A potential has no electric fields or spins, so the LO–TO splitting is missing. In PET-MAD, 14 of 217 non-magnetic crystals known at room temperature have imaginary modes, and nine in ten of the stable ones' entropies lie within 8% of measured ones (CRC Handbook; Robie and Hemingway, 1995). The potential gives the forces, and no DFT is run. Our own scripts relax the crystal, and find the force constants and frequencies at the calculated wavevectors. phonopy interpolates, and the scripts sum over its modes.", "caveats": ["Two forms have this group. This is β, with some Ta in trigonal prisms of C, and α is calculated apart."]}, "notes": ["Dispersion: every mode's frequency in cm⁻¹ along three lines from Γ, in the reciprocal axes of the conventional cell, up to the wave that doubles the primitive cell. A point with * is interpolated."], "values": {"has_no_imaginary_phonon_by_a_learned_potential": true, "lowest_optical_phonon_at_Γ_(negative_if_imaginary)_by_a_learned_potential_in_cm⁻¹": 38, "highest_phonon_at_Γ_without_the_LO_shift_by_a_learned_potential_in_cm⁻¹": 694, "lowest_phonon_among_the_waves_that_double_the_cell_(negative_if_imaginary)_by_a_learned_potential_in_cm⁻¹": 22, "most_imaginary_phonon_(negative_or_0_if_there_is_none)_by_a_learned_potential_in_cm⁻¹": 0, "top_of_the_phonon_spectrum_by_a_learned_potential_in_cm⁻¹": 694, "mean_phonon_frequency_by_a_learned_potential_in_cm⁻¹": 329, "ratio_of_the_lowest_phonon_gap's_upper_edge_to_its_lower_(1_if_there_is_no_gap)_by_a_learned_potential": 1.3, "zero-point_energy_by_a_learned_potential_in_meV_per_atom": 61.2, "vibrational_entropy_at_298_K_by_a_learned_potential_in_J/(K·mol_of_atoms)": 22.9, "harmonic_heat_capacity_at_298_K_by_a_learned_potential_in_J/(K·mol_of_atoms)": 19.5}, "structure": {"cell": {"a": 3.089, "c": 24.614}, "sites": [["Ta", "4f", "1/3", "2/3", 0.0547], ["Ta", "4f", "1/3", "2/3", 0.6593], ["Al", "2c", "1/3", "2/3", 0.25], ["C", "2a", 0, 0, 0], ["C", "4e", 0, 0, 0.1104]], "relaxed_in": "r²SCAN", "starting_structure": "a calculated one from the Materials Project"}, "notes_on_the_results": {"notes": ["Harmonic phonons in the learned potential PET-OMat, which learned PBE, from moving each atom in a supercell at least 10 Å across. The potential itself relaxed the crystal, to 12.92 Å³ per atom, and every value here is for that structure, which DFT didn't relax.", "Stability: no mode is imaginary at the wavevectors that were calculated, and the interpolation finds none between them, though it can miss a weak instability to a uniform strain.", "At Γ the optical modes are at 38 (×2), 50 (×2), 59, 71 (×2), 88, 99 (×2), 106 (×2), 120, 122 (×2), 124 (×2), 160, 174, 189 (×4), 198, 202, 329, 330, 489, 490, 546 (×2), 546 (×2), 599, 600, 611 (×2), 612 (×2), 615 (×2), 616 (×2), 693 and 694 cm⁻¹. No mode elsewhere is higher.", "On the zone's boundary, where a wave doubles the cell, the lowest mode at each point is 22 cm⁻¹ at A, 107 cm⁻¹ at M and 108 cm⁻¹ at L. The softest has 93% of its kinetic energy on Ta, and moves the atoms mostly perpendicular to c.", "Branches, with each element's share of their kinetic energy: 28 from 0 to 254 cm⁻¹ (84% Ta, 15% Al); 2 from 329 to 336 cm⁻¹ (96% Al); 2 from 489 to 526 cm⁻¹ (97% C); 16 from 546 to 694 cm⁻¹ (98% C). The widest gap between them spans 153 cm⁻¹. The lowest gap runs from 254 to 329 cm⁻¹, and the frequency of its upper edge is 1.30 times that of its lower edge.", "The mean frequency is 329 cm⁻¹. By element it is 148 for Ta, 243 for Al and 599 for C. At 298 K the root-mean-square displacement along one axis, averaged over all directions, is 0.052 Å for Ta, 0.083 Å for Al and 0.061 Å for C.", "The zero-point energy is 61.2 meV per atom, and the vibrational free energy, with it, is 27 meV per atom at 298 K, −70 at 600 K and −255 at 1000 K. At 298 K the entropy is 22.9 and the heat capacity at constant volume 19.5 J/(K·mol of atoms), which is 78% of 3R. These leave out anharmonicity, thermal expansion and any part of the electrons or spins.", "Along (ζ, 0, 0), ζ = 0: 0 (×3), 38 (×2), 50 (×2), 59, 71 (×2), 88, 99 (×2), 106 (×2), 120, 122 (×2), 124 (×2), 160, 174, 189 (×4), 198, 202, 329, 330, 489, 490, 546 (×2), 546 (×2), 599, 600, 610 (×2), 612 (×2), 615 (×2), 616 (×2), 693, 694; ζ = 1/4*: 80, 90, 91, 92, 96, 101, 102, 107, 117, 123, 124, 127, 129, 134, 136, 138, 145, 146, 155, 162, 166, 174, 183, 187 (×2), 188, 226, 226, 331, 331, 506, 507, 559 (×2), 561, 562, 604, 605, 618, 618, 619, 619, 627, 627, 635, 635, 681, 682; ζ = 1/2: 107, 109, 124, 124, 127, 128, 132, 132, 134, 139, 147 (×2), 148, 148, 150, 151, 165, 170, 177, 180, 185, 185, 186, 189 (×2), 190, 254, 254, 336 (×2), 517, 518, 576 (×2), 589, 590, 593, 594, 626, 626, 627, 628, 649, 651, 655, 656, 683 (×2).", "Along (ζ, ζ, 0), ζ = 0: as above; ζ = 1/3: 112 (×2), 128 (×2), 132 (×2), 143 (×2), 156, 158, 160 (×3), 162, 163 (×2), 176, 176 (×2), 177, 178 (×2), 182, 184, 229 (×2), 235 (×2), 335 (×2), 525, 526, 583 (×2), 583 (×2), 593, 595, 647 (×2), 647 (×2), 656 (×2), 656 (×2), 657, 658; ζ = 1/2: 107, 109, 124, 124, 127, 128, 132, 132, 134, 139, 147 (×2), 148, 148, 150, 151, 165, 170, 177, 180, 185, 185, 186, 189 (×2), 190, 254, 254, 336 (×2), 517, 518, 576 (×2), 589, 590, 593, 594, 626, 626, 627, 628, 649, 651, 655, 656, 683 (×2).", "Along (0, 0, ζ), ζ = 0: as above; ζ = 1/4*: 11 (×2), 18, 32 (×2), 51, 55 (×2), 68 (×2), 95, 101 (×2), 105 (×2), 116, 122 (×2), 124 (×2), 163, 173, 189 (×4), 198, 201, 329, 330, 489, 490, 546 (×2), 546 (×2), 599, 600, 611 (×2), 611 (×2), 615 (×2), 615 (×2), 693, 694; ζ = 1/2: 22 (×4), 36 (×2), 63 (×4), 103 (×4), 107 (×2), 123 (×4), 168 (×2), 189 (×4), 200 (×2), 329 (×2), 489 (×2), 546 (×4), 600 (×2), 611 (×4), 615 (×4), 694 (×2)."]}, "run_times": {"this_calculation": ["The learned potential PET-OMat, relaxation, and finite-displacement phonons in a supercell (384 atoms, 96 displacements): 2.7 min on 4 vCPUs (AMD EPYC).", "phonopy, phonon spectrum and thermal properties from given force constants (16 atoms): 4 s on 4 vCPUs (AMD EPYC).", "phonopy, phonon dispersion from given force constants (16 atoms): 2 s on 4 vCPUs (AMD EPYC).", "Together these used 11 vCPU-minutes."]}}